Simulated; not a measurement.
{"film": "amorphous In₂O₃", "defect": "an oxygen vacancy", "method": "Plane-wave PAW DFT in VASP 6.6.1, with the potentials In_d, Ga_d_GW, Zn, O and H, at 450 eV, in a periodic amorphous cell of about 72 metal atoms, made self-consistent at the one k-point (¼, ¼, ¼). Each run begins with a rough one in PBEsol, which in a charged cell gives a BRMIX warning, as it starts from neutral atoms. Every run is a single point at a structure that r²SCAN relaxed in our DFT code, in a cell that a learned potential had quenched. A defect's structure is a minimum from a search about one site. It needn't be the lowest there, nor its charge the stable one. The cell has one defect for about 100 O, and a uniform background cancels any charge. Its O are matched to the perfect film's by the least movement, which also names any vacant site, and a distance from the defect is from the nearest of that site and its H. The O K edge is the absorption of X-rays by one O's 1s electron, in the dipole approximation, as the mean of three polarisations. The cell is made self-consistent, without spin, with a whole 1s electron or half of one taken from that O and from the cell, in the meta-GGA r²SCAN or LAK. With that density held, the empty levels are found at four special k-points. A line's energy is its level, plus the cost in total energy of the whole hole in the same functional, plus one constant for each method, which puts crystalline ZnO's highest peak at 537.6 eV, the median of seven published spectra, which span 1.1 eV. Lines are Gaussians, 1 eV wide at half height, and there are no vibrations or excitations of a second electron. Everything is for 528 to 548 eV. The edge is where the cross-section first reaches 0.25 Mb, the mean energy is weighted by it, and a peak is a maximum that stands out by 3% of the highest. An initial-state shift is the depth of r²SCAN's 1s level with no hole, less the mean in the perfect cell. For that, the levels of the half of the atoms that lie furthest from the defect are aligned with the perfect cell's. The O is the hydroxyl's, or at a vacancy the one within 4 Å whose level the vacancy changes most, up or down. It's compared with the O at the same site of the perfect film. A film's spectrum would be the mean over all its O. The initial-state shifts aren't corrected for the charged defect's periodic images or background. In, Ga and Zn count as bonded to O within 2.65, 2.35 and 2.5 Å, and to H within 2.45, 2.2 and 2.25, and H to O within 1.3.", "film's_making": "The film is modelled by 7 cubic, periodic and stoichiometric cells of 180 atoms, with no surface and no hydrogen of their own. A learned potential cooled each from a melt, at 30 K/ps from 1,900 to 700 K, at no pressure. Most compositions were cooled more slowly, but those like this one then tend to crystallise. 5 more of this film's cells were dropped for beginning to crystallise. r²SCAN relaxed the cells to zero pressure, though a cube keeps a shear stress of about 1 GPa, and aged them: it put a vacancy (neutral, and +2) or a proton at each O, or a hydride beside each metal atom, relaxed, undid that and relaxed again, and kept any form that was over 0.04 eV lower with no O–O or metal–metal bond. A wider search can still find lower ones. A sputtered or ALD film isn't made so, and its structure may differ.", "known_errors": "At three sites in r²SCAN with a whole hole, a 3×3×3 mesh in place of the four k-points changed the cross-section by 1% on average, and moved the edge and peaks by at most 0.1 eV, though a faint peak can come or go. No larger cell was tried, and no second code has repeated a spectrum.", "lab_check": "Six measured peaks of crystalline β-Ga₂O₃, In₂O₃ and Mg(OH)₂ were compared with our nearest ones. On the scale that we had fixed beforehand, from the highest peaks of ZnO and MgO, r²SCAN's with a whole hole were 1.0 eV off on average, or 30% of the peaks' spacing, which misses our bar of 15%. That matched different peaks of MgO, so after seeing the spectra we set the scale here on ZnO alone. On it the miss is 0.5 eV (15%) with a whole hole in either functional, which is no fresh test. Half a hole does as well on the oxides, but gives no separate first peak in the hydroxide. The heights weren't checked, and we found no measured spectrum of a film like these or of a defect.", "series": "O K edges: oxygen vacancies in amorphous In₂O₃", "cell": {"name": "cell 5, site 174", "atoms_with_no_defect": "In72 O108", "side_Å": 13.43, "film's_density_g/cm³": 6.77}, "charge": "+2", "metals_about_the_vacant_site_in_the_perfect_film": "In3", "atoms_within_4_Å_of_the_defect_or_described_below,_by_their_numbers_in_this_cell,_xyz_in_Å": "the vacant site: 0.00 0.00 0.00; O 108: -0.28 -1.33 -0.90; O 121: -1.33 1.06 1.12; In 60: 0.94 -1.90 0.68; In 67: -1.22 0.29 -1.88; In 41: 1.86 1.42 -0.25; O 131: 0.26 1.87 -1.55; O 146: 2.53 -0.21 0.91; O 74: 0.66 -1.33 2.72; In 57: -0.96 2.97 0.12; In 54: -0.83 0.58 3.03; O 120: 1.08 3.03 0.87; In 55: 0.97 -2.10 -2.52; O 133: 2.27 -2.39 -0.93; In 22: -3.35 0.68 0.46; O 92: -3.14 -0.60 -1.37; O 93: 2.81 0.51 -1.99; O 163: -2.57 2.14 -1.04; O 91: 0.25 -0.34 -3.48; In 24: 2.37 -0.12 3.17", "O": "atom 131", "is": "the most changed O within 4 Å", "neighbours_(and_how_many_O_each_metal_has)": "In at 2.11 Å (5 O), In at 2.19 Å (6 O), In at 2.31 Å (6 O), In at 2.34 Å (6 O), In at 2.62 Å (6 O)", "from_the_defect_Å": 2.44, "in_the_perfect_film": "In at 2.16 Å (6 O), In at 2.17 Å (6 O), In at 2.29 Å (6 O), In at 2.32 Å (6 O), In at 2.53 Å (6 O)", "moved_from_there_Å": 0.27, "initial-state_shift_in_r²SCAN_eV": 0.43, "of_which_the_change_from_the_perfect_film_eV": 0.51, "absorption_in_the_perfect_film": {"cross-section_in_Mb_at_every_0.5_eV_from_528_eV": {"r²SCAN, whole hole": "0.00 0.00 0.00 0.00 0.01 0.03 0.09 0.21 0.38 0.61 0.89 1.12 1.06 0.75 0.52 0.46 0.49 0.56 0.66 0.74 0.80 0.88 0.92 0.84 0.71 0.59 0.51 0.44 0.40 0.39 0.35 0.31 0.31 0.32 0.31 0.29 0.27 0.26 0.26 0.27 0.28", "r²SCAN, half a hole": "0.00 0.00 0.00 0.01 0.03 0.08 0.15 0.26 0.40 0.62 0.95 1.20 1.10 0.79 0.57 0.53 0.59 0.67 0.72 0.80 0.94 1.07 1.12 1.04 0.90 0.79 0.67 0.59 0.57 0.51 0.42 0.39 0.39 0.38 0.36 0.34 0.31 0.30 0.30 0.31 0.31", "LAK, whole hole": "0.00 0.00 0.00 0.00 0.01 0.03 0.09 0.21 0.37 0.59 0.85 1.07 1.04 0.75 0.52 0.46 0.48 0.55 0.61 0.68 0.75 0.83 0.88 0.82 0.69 0.57 0.50 0.44 0.40 0.39 0.36 0.32 0.31 0.31 0.30 0.29 0.27 0.25 0.25 0.26 0.27"}, "peaks_in_eV_(and_Mb)": {"r²SCAN, whole hole": "533.6 (1.14), 538.9 (0.92)", "r²SCAN, half a hole": "533.6 (1.21), 538.9 (1.12)", "LAK, whole hole": "533.7 (1.10), 539.0 (0.88)"}, "edge_eV": {"r²SCAN, whole hole": 531.64, "r²SCAN, half a hole": 531.46, "LAK, whole hole": 531.64}, "mean_energy_eV": {"r²SCAN, whole hole": 538.26, "r²SCAN, half a hole": 538.42, "LAK, whole hole": 538.28}}, "absorption_with_the_defect": {"cross-section_in_Mb_at_every_0.5_eV_from_528_eV": {"r²SCAN, whole hole": "0.00 0.00 0.00 0.00 0.01 0.03 0.08 0.20 0.43 0.73 1.00 1.14 1.08 0.82 0.58 0.54 0.55 0.54 0.57 0.66 0.79 0.88 0.85 0.72 0.62 0.54 0.43 0.36 0.33 0.32 0.34 0.34 0.31 0.28 0.25 0.23 0.23 0.25 0.27 0.29 0.34", "r²SCAN, half a hole": "0.00 0.00 0.00 0.01 0.02 0.06 0.14 0.27 0.45 0.69 0.97 1.25 1.25 0.92 0.71 0.67 0.63 0.63 0.68 0.76 0.92 1.08 1.05 0.95 0.86 0.70 0.55 0.47 0.41 0.43 0.45 0.42 0.37 0.32 0.27 0.26 0.27 0.28 0.30 0.35 0.40", "LAK, whole hole": "0.00 0.00 0.00 0.00 0.01 0.03 0.09 0.21 0.43 0.73 0.97 1.08 1.04 0.82 0.59 0.53 0.54 0.53 0.55 0.61 0.73 0.83 0.81 0.70 0.60 0.52 0.42 0.36 0.33 0.32 0.34 0.34 0.31 0.28 0.25 0.22 0.23 0.25 0.26 0.28 0.34"}, "peaks_in_eV_(and_Mb)": {"r²SCAN, whole hole": "533.6 (1.15), 538.6 (0.89)", "r²SCAN, half a hole": "533.7 (1.30), 538.6 (1.09), 542.9 (0.45)", "LAK, whole hole": "533.6 (1.09), 538.7 (0.84)"}, "edge_eV": {"r²SCAN, whole hole": 531.63, "r²SCAN, half a hole": 531.44, "LAK, whole hole": 531.6}, "mean_energy_eV": {"r²SCAN, whole hole": 537.99, "r²SCAN, half a hole": 538.14, "LAK, whole hole": 538.0}}, "change_from_the_perfect_film_eV": {"edge": {"r²SCAN, whole hole": -0.01, "r²SCAN, half a hole": -0.01, "LAK, whole hole": -0.04}, "mean energy": {"r²SCAN, whole hole": -0.26, "r²SCAN, half a hole": -0.28, "LAK, whole hole": -0.28}}, "run_times": ["r²SCAN ground state, with core levels and field gradients, in VASP, 2 runs (179 to 180 atoms): 799 to 911 s each on 16 vCPUs (AMD EPYC).", "r²SCAN single point with a core hole, and its absorption at that density, in VASP, 2 runs (179 to 180 atoms): 1,988 to 2,333 s each on 16 vCPUs (AMD EPYC, Intel Xeon).", "r²SCAN single point with half a core hole, and its absorption at that density, in VASP, 2 runs (179 to 180 atoms): 2,496 to 2,720 s each on 16 vCPUs (AMD EPYC).", "LAK single point with a core hole, and its absorption at that density, in VASP, 2 runs (179 to 180 atoms): 3,080 to 3,150 s each on 16 vCPUs (AMD EPYC).", "LAK ground state, with core levels and field gradients, in VASP, 2 runs (179 to 180 atoms): 489 to 540 s each on 16 vCPUs (AMD EPYC, Intel Xeon)."]}